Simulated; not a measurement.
{"formula": "C15H12N2O2S", "space_group": "P2_1", "property": "relaxed structure and formation energy", "method": {"name": "r²SCAN+rVV10", "program": "dft", "known_error": "On molecular and organic crystals with hydrogen in our tests, none with a Hubbard U, it put 14 formation energies 0.1 eV per atom below their measured enthalpies, and made volumes 5% too small, on average. Its competing phases and elements may have used any of our builds. Put on one zero, their energies agreed within 0.13 meV per atom in nine of ten, but about one magnetic run in fifty ended in another state."}, "notes": ["The hull is built from a list of measured and predicted phases of these elements, in the same method. Most of those were relaxed by a learned potential and then loosely by DFT, which in a few left the potential's cell as it was.", "The formation energy leaves out zero-point energy, which matters with so much hydrogen, and in our tests those of compounds rich in N–H bonds lay 0.06 to 0.19 eV per atom below their measured enthalpies.", "The cohesive energy is relative to free atoms, and not to free molecules.", "An organic compound can lie far above the hull and still keep, since its bonds change only over high barriers.", "The groups are judged by their atoms' distances, and leave out bonds to metals.", "A label such as C1 counts that element's sites, in the structure's order.", "The formation energy is relative to graphite, H₂ molecules, O₂ molecules, N₂ molecules and orthorhombic S₈.", "Our list of phases has no other structure of this formula, so none was compared.", "In a crystal of molecules, the gap in r²SCAN+rVV10 was typically 35 to 45% narrower than by G₀W₀ in our tests."], "structure": {"cell": {"a": 9.818, "b": 6.312, "c": 10.353, "beta": 98.63}, "sites": [["C", "2a", 0.0217, 0, 0.1114], ["C", "2a", 0.0439, 0.7936, 0.763], ["C", "2a", 0.0576, 0.1785, 0.1896], ["C", "2a", 0.0922, 0.796, 0.4283], ["C", "2a", 0.1138, 0.4358, 0.9181], ["C", "2a", 0.1817, 0.7312, 0.7919], ["C", "2a", 0.2156, 0.5525, 0.8694], ["C", "2a", 0.2648, 0.5367, 0.4136], ["C", "2a", 0.29, 0.8466, 0.7401], ["C", "2a", 0.3104, 0.6411, 0.3091], ["C", "2a", 0.323, 0.3427, 0.4575], ["C", "2a", 0.4132, 0.549, 0.2485], ["C", "2a", 0.4243, 0.2517, 0.3959], ["C", "2a", 0.4578, 0.6012, 0.8617], ["C", "2a", 0.4684, 0.3548, 0.2907], ["H", "2a", 0.0108, 0.8209, 0.4871], ["H", "2a", 0.0195, 0.9325, 0.7026], ["H", "2a", 0.0465, 0.7725, 0.3264], ["H", "2a", 0.1011, 0.9096, 0.0735], ["H", "2a", 0.1427, 0.2985, 0.9785], ["H", "2a", 0.1647, 0.2254, 0.2121], ["H", "2a", 0.1602, 0.9339, 0.4361], ["H", "2a", 0.2695, 0.7938, 0.2751], ["H", "2a", 0.2883, 0.2643, 0.5397], ["H", "2a", 0.3758, 0.3728, 0.9642], ["H", "2a", 0.45, 0.6305, 0.1683], ["H", "2a", 0.4688, 0.1005, 0.4294], ["O", "2a", 0.1646, 0.6107, 0.4788], ["O", "2a", 0.2714, 1.0054, 0.6735], ["N", "2a", 0.3519, 0.4967, 0.9012], ["N", "2a", 0.4244, 0.7593, 0.771], ["S", "2a", 0.3798, 0.0393, 0.0737]], "relaxed_in": "r²SCAN+rVV10", "before_relaxation": {"source": "a measured one from the Crystallography Open Database", "space_group": "P2_1", "cell": {"a": 9.935, "b": 6.338, "c": 10.578, "beta": 97.75}, "sites": [["C", "2a", 0.0166, 0, 0.1095], ["C", "2a", 0.0485, 0.785, 0.762], ["C", "2a", 0.0516, 0.1723, 0.1897], ["C", "2a", 0.0904, 0.7829, 0.4264], ["C", "2a", 0.1175, 0.44, 0.922], ["C", "2a", 0.1851, 0.7263, 0.7928], ["C", "2a", 0.2183, 0.5544, 0.8722], ["C", "2a", 0.2639, 0.5276, 0.4099], ["C", "2a", 0.293, 0.8398, 0.7399], ["C", "2a", 0.3085, 0.6327, 0.3077], ["C", "2a", 0.3228, 0.3363, 0.4529], ["C", "2a", 0.4116, 0.543, 0.2475], ["C", "2a", 0.4244, 0.2476, 0.3924], ["C", "2a", 0.4587, 0.6027, 0.8637], ["C", "2a", 0.4669, 0.351, 0.2886], ["H", "2a", 0.0117, 0.8043, 0.4717], ["H", "2a", 0.025, 0.9025, 0.7077], ["H", "2a", 0.0595, 0.7657, 0.335], ["H", "2a", 0.0859, 0.923, 0.0762], ["H", "2a", 0.1407, 0.3229, 0.9767], ["H", "2a", 0.1442, 0.2116, 0.2107], ["H", "2a", 0.1507, 0.9056, 0.4396], ["H", "2a", 0.2694, 0.7639, 0.2792], ["H", "2a", 0.2932, 0.2668, 0.5238], ["H", "2a", 0.3703, 0.4133, 0.9584], ["H", "2a", 0.4435, 0.614, 0.1783], ["H", "2a", 0.4647, 0.1174, 0.4214], ["O", "2a", 0.1622, 0.598, 0.4743], ["O", "2a", 0.2746, 0.9928, 0.671], ["N", "2a", 0.3542, 0.5014, 0.9048], ["N", "2a", 0.4259, 0.7572, 0.7731], ["S", "2a", 0.3812, 0.0414, 0.0751]]}}, "values": {"formation_energy_eV_per_atom": -0.119, "energy_above_hull_meV_per_atom": 210, "cohesive_energy_eV_per_atom": 5.18, "band_gap_eV": 2.89, "gap_is_direct": false, "least_direct_gap_eV": 2.94, "density_g_per_cm3": 1.49, "volume_Å3_per_atom": 9.91, "magnetic_order": "none", "covalent_groups_of_non_metals_per_formula_unit": {"C15H12N2O2S": 1}, "dimensions_of_bonding": 0, "is_polar": true, "nearest_neighbours_Å": {"H–N": 1.02, "C–H": 1.08, "C–O": 1.22, "C–N": 1.34, "C–C": 1.38, "C–S": 1.68}, "neighbours": {"C1, C2, C3, C5, C10, C11, C12 and C13": "1 H at 1.08 to 1.09 Å and 2 C at 1.38 to 1.40 Å (C–C–C 119 to 121°)", "C4": "3 H at 1.09 Å and 1 O at 1.43 Å", "C6": "3 C (2 at 1.40 and 1 at 1.46 Å)", "C7 and C15": "1 N at 1.38 to 1.44 Å and 2 C at 1.38 to 1.40 Å", "C8": "1 O at 1.36 Å and 2 C at 1.40 Å", "C9": "1 O at 1.22 Å, 1 N at 1.42 Å and 1 C at 1.46 Å", "C14": "2 N at 1.34 and 1.38 Å (117° apart) and 1 S at 1.68 Å", "H1, H2, H3, H4, H5, H6, H7, H8, H9, H11 and H12": "1 C at 1.08 to 1.09 Å", "H10": "1 N at 1.02 Å, facing 1 S at 2.39 Å (N–H···S 164°)", "O1": "2 C at 1.36 and 1.43 Å (117° apart)", "O2": "1 C at 1.22 Å", "N1": "1 H at 1.02 Å and 2 C at 1.34 and 1.38 Å (C–N–C 125°)", "N2": "3 C (1 at 1.38, 1 at 1.42 and 1 at 1.44 Å)", "S": "1 C at 1.68 Å"}, "lowest_mixture_of_other_formulas": [{"formula": "C", "share_of_atoms": 0.469}, {"formula": "(NH4)2S", "space_group": "Fm-3m", "share_of_atoms": 0.344, "formation_energy_eV_per_atom": -0.377, "structure_is_from": "OQMD"}, {"formula": "H2O", "space_group": "R-3", "share_of_atoms": 0.188, "formation_energy_eV_per_atom": -1.067, "structure_is_from": "the Materials Project"}], "energy_above_that_mixture_meV_per_atom": 210}, "measured": ["Measured at 180 K: a = 9.935 Å, b = 6.338 Å, c = 10.578 Å and β = 97.75° (Saeed et al., Crystals, 2011; COD 1508366). The relaxed volume is 3.9% smaller. In the measured cell, the relaxed fractional coordinates put every atom but H within 0.08 Å of its measured place, and every H within 0.30 Å. A measured place of H is often rough, above all where it was found with X-rays, which hardly see H and put it too near the atom that it is bonded to."], "notes_on_the_results": {"notes": ["DFT reaches this structure both by itself and after a learned potential has taken the relaxation's first steps. No distortion of lower symmetry was looked for, except any that an order of spins or orbitals brings, so the crystal may be unstable against one.", "The strongest bonds, judged by their lengths, form separate C₁₅H₁₂O₂N₂S groups, and the shortest contact between those is H–O at 2.17 Å. Between atoms other than H it is C–O at 3.15 Å.", "No moments survive from a start with parallel spins.", "The band gap is indirect, from the zone-boundary point k = (0.5, 0, 0) to a point near k = (0, 0.42, 0). The least direct gap lies at a point near k = (0, 0.29, 0). Here k is in the reciprocal axes of the conventional cell."]}, "run_times": {"relaxation_and_ground_state": ["The learned potential PET-MAD, first guess at the structure, which DFT may not use (64 atoms): 64 s on 4 vCPUs (AMD EPYC).", "r²SCAN+rVV10 single point, 2 runs (64 atoms, 18 k-points, spin-polarised): 13 to 17 s each on 16 vCPUs (AMD EPYC).", "r²SCAN+rVV10 relaxation, 5 runs (64 atoms): from 9 s (18 k-points, 2 steps) to 80 s (18 k-points, 14 steps) on 16 vCPUs, summing to 2.5 min.", "r²SCAN+rVV10 single point with band energies, 3 runs (64 atoms, 18 k-points): from 21 s (bands at 8 k-points) to 30 s (bands at 56 k-points) on 16 vCPUs, summing to 76 s.", "Together these used 73 vCPU-minutes."]}}